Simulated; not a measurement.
{"formula": "RbK2SeF", "space_group": "P4/mmm", "property": "relaxed structure and formation energy", "method": {"name": "r²SCAN+rVV10", "program": "dft"}, "notes": ["A learned potential took the relaxation's first steps, and DFT finished it. No distortion of lower symmetry was looked for, except any that an order of spins or orbitals brings, so the crystal may be unstable against one.", "The hull is built from a list of measured and predicted phases of these elements, in the same method. Most of those were relaxed by a learned potential and then loosely by DFT, which in a few left the potential's cell as it was.", "The formation energy is relative to bcc Rb, bcc K, trigonal Se and F₂ molecules.", "Our list of phases has no other structure of this formula, so none was compared.", "The gap in r²SCAN+rVV10 is typically 20 to 30% too narrow, by our tests."], "structure": {"cell": {"a": 5.105, "c": 5.257}, "sites": [["Rb", "1a", 0, 0, 0], ["K", "2e", 0, 0.5, 0.5], ["Se", "1c", 0.5, 0.5, 0], ["F", "1b", 0, 0, 0.5]], "relaxed_in": "r²SCAN+rVV10", "before_relaxation": {"source": "a calculated one from the Alexandria database", "space_group": "P4/mmm", "cell": {"a": 5.219, "c": 5.39}, "sites": [["Rb", "1a", 0, 0, 0], ["K", "2e", 0, 0.5, 0.5], ["Se", "1c", 0.5, 0.5, 0], ["F", "1b", 0, 0, 0.5]]}}, "values": {"formation_energy_eV_per_atom": -1.953, "energy_above_hull_meV_per_atom": 15, "cohesive_energy_eV_per_atom": 3.21, "band_gap_eV": 2.73, "gap_is_direct": true, "least_direct_gap_eV": 2.73, "density_g_per_cm3": 3.17, "volume_Å3_per_atom": 27.4, "magnetic_order": "none", "dimensions_of_bonding": 3, "is_polar": false, "nearest_neighbours_Å": {"K–F": 2.55, "Rb–F": 2.63, "Rb–Se": 3.61}, "neighbours": {"Rb": "2 F at 2.63 Å (180° apart) and 4 Se at 3.61 Å [RbF₂Se₄ octahedron]", "K": "2 F at 2.55 Å (180° apart), 4 K at 3.61 Å, 4 Rb at 3.66 Å and 4 Se at 3.66 Å [KF₂Se₄ octahedron]", "Se": "4 Rb at 3.61 Å and 8 K at 3.66 Å", "F": "4 K at 2.55 Å and 2 Rb at 2.63 Å"}, "lowest_mixture_of_other_formulas": [{"formula": "RbKSe", "space_group": "Pnma", "share_of_atoms": 0.6, "formation_energy_eV_per_atom": -1.301, "structure_is_by_analogy": true}, {"formula": "KF", "space_group": "Fm-3m", "share_of_atoms": 0.4, "formation_energy_eV_per_atom": -2.967, "structure_is_from": "the Materials Project"}], "energy_above_that_mixture_meV_per_atom": 15}, "notes_on_the_results": {"notes": ["No moments survive from a start with parallel spins.", "The band gap is direct, at Γ."], "on_the_method": {"known_error": "On compounds with a large volume per atom in our tests, it missed measured formation enthalpies by 0.06 eV per atom and volumes by 1.7% on average. Its competing phases and elements may have used any of our builds. Put on one zero, their energies agreed within 0.13 meV per atom in nine of ten, but about one magnetic run in fifty ended in another state."}}, "run_times": {"relaxation_and_ground_state": ["The learned potential PET-MAD, first guess at the structure, which DFT may not use (5 atoms): 10 s on 4 vCPUs (Intel Xeon).", "r²SCAN+rVV10 single point, 2 runs (5 atoms): 8 s (250 k-points) and 9 s (5×5×5 k-mesh, spin-polarised) on 4 vCPUs (Intel Xeon).", "r²SCAN+rVV10 relaxation (5 atoms, 5×5×5 k-mesh, 5 steps): 11 s on 4 vCPUs (Intel Xeon).", "r²SCAN+rVV10 single point with band energies, 2 runs (5 atoms, 5×5×5 k-mesh): 5 s (bands at 3 k-points) and 11 s (bands at 61 k-points) on 4 vCPUs (Intel Xeon).", "Together these used 3.6 vCPU-minutes."]}}